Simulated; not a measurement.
{"formula": "MgWNi14", "space_group": "P4/mmm", "property": "Bader charges", "method": {"name": "r²SCAN, with Bader's analysis of the density", "program": "our DFT code", "known_error": "In our tests on over 100 crystals, our DFT code's and VASP's mean charges of an element differed by 0.01 e in the median, and by about 0.3 e at most, in perchlorates, where our DFT code's match a calculation with all the electrons."}, "notes": ["Sites are numbered by element in the order of the structure's list, and are given only where an element's atoms differ by 0.05 e or more.", "A Bader charge is not an oxidation state: in a salt it's usually smaller, and in an alloy it also counts how the atoms share the space.", "Our own script averages the atoms' charges, and gives any maximum of the density on a bond between two like atoms of a non-metal or metalloid to those atoms.", "Electrons between the atoms, as in an electride, count as an atom's unless the density has a maximum there.", "The values leave out spin–orbit coupling.", "The remaining notes are on the crystal's structure and ground state.", "r²SCAN can give a metal moments that are too large, or that the real one lacks, and can choose the wrong order."], "values": {"mean_charges_e": {"Mg": 1.6, "W": 0.76, "Ni": -0.17}, "charges_of_unlike_sites_e": {"Ni1": -0.04, "Ni2": 0.1, "Ni3": -0.02, "Ni4": -0.39, "Ni5": -0.2}, "mean_basin_volumes_Å3": {"Mg": 4.7, "W": 13.5, "Ni": 11.3}}, "structure": {"cell": {"a": 5.005, "c": 7.065}, "sites": [["Mg", "1a", 0, 0, 0], ["W", "1c", 0.5, 0.5, 0], ["Ni", "1b", 0, 0, 0.5], ["Ni", "1d", 0.5, 0.5, 0.5], ["Ni", "2e", 0, 0.5, 0.5], ["Ni", "2f", 0, 0.5, 0], ["Ni", "8r", 0.2525, 0.2525, 0.2581]], "relaxed_in": "r²SCAN", "starting_structure": "a calculated one from the Alexandria database"}, "ground_state": {"method": "r²SCAN", "program": "our DFT code", "energy_above_hull_meV_per_atom": 36, "magnetic_order": "ferromagnetic"}, "run_times": {"this_property": ["Our DFT code, r²SCAN single point with Bader charges (16 atoms, 1,176 k-points, spin-polarised): 2.7 min on 16 vCPUs (Intel Xeon)."]}}